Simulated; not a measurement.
{"step": "TiCl4* + H* → TiCl3* + HCl*", "face": "TiSi(210)", "about": "Part of a network of reactions for the thermal atomic layer deposition of TiSi on itself. The slab was cut from the crystal at rev-vdW-DF2's lattice (a = 6.520, b = 3.632, c = 4.994 Å), and is 8.2 Å thick, with its lowest 56% of atoms held and Si outermost. In rev-vdW-DF2 it had the lowest surface energy of 38 endings of 9 low-index faces that aren't polar, each in its smallest cell, at chemical potentials midway between those of the film's equilibria with its two neighbouring solids. In rev-vdW-DF2's tests of this slab with Cl, CO and an adatom, a finer k-mesh than the energies' moved an energy of adsorption by up to 0.005 eV (0.3%), a wider cell (where the site was the same) by 0.006 eV (0.4%), and more held layers by 0.03 eV (1.6%), where the percentages are of those energies' mean size.", "method": "Plane-wave PAW DFT in our DFT code. rev-vdW-DF2 made the structures and vibrations, from starts that learned potentials proposed, and r²SCAN+rVV10, optB88-vdW and RPBE are single points on those structures. optB88-vdW is close kin to rev-vdW-DF2, so their agreement shows little, and RPBE has no dispersion, so it binds large fragments too weakly. A star marks what is adsorbed. Each fragment is alone in its cell on a clean face, where a film that grows is crowded and rough. Energies are electronic, with no zero-point energy unless they say so. The slab is Ti32Si32, with its lowest 36 atoms held, in a cell of 0.97 nm² by 25 Å, with a dipole correction. Its k-mesh is 2×2 shifted for structures and 3×3 shifted for energies, which are extrapolated from a Gaussian smearing of 0.2 eV. Each energy had a search for lower electronic states. rev-vdW-DF2's also tested for a magnet, and the other methods have spin only where it found one. Wavenumbers are with the slab held still, so by the reduced mass the stretch of a bond to one of its atoms is too low, by up to about half where that atom is much the lighter. Reactants and products are each at their lowest found, and apart, from runs that aren't among those timed here. For a metal complex that any cycle doses, a whole silane, H2, O2, O3 and N2O, that is only among the forms in which it lands from the gas. Atoms count as bonded within 1.22 times the sum of their covalent radii plus 0.1 Å, and hollows of different stacking aren't told apart.", "search": "The learned potential PET-MAD began 36 scans and 80 guesses with the bonds half made, and refined the lowest, which it also tried at 24 other places. Another learned potential climbed from 32 copies of the lowest tops. DFT tried 1 of the lowest paths, and a lower one may exist. Moves between sites and conformers are taken to be faster than the step. One calculator jumped between all these structures, which is the likely cause of any warning on its trajectory's energy.", "known_errors": ["Against 15 barriers of small molecules on Ru, Rh, Ir and NiAl, derived from measurements (three are those of functionals that match molecular beams, one of them RPBE), the mean absolute error was 0.41 eV (46% of the mean size) in rev-vdW-DF2, 0.50 (55%) in r²SCAN+rVV10, 0.35 (39%) in optB88-vdW and 0.16 (18%) in RPBE. On average rev-vdW-DF2 put the 7 from the gas 0.56 eV (77%) too low, the 5 splittings on the surface 0.29 eV (31%) too low and the 3 recombinations 0.28 eV (22%) too high. In rev-vdW-DF2, 29 differences between them of over 0.2 eV (0.87 on average) were 58% off, and 86% had the right sign. So rev-vdW-DF2 missed our pass mark (0.2 eV and 25%, with differences under 50% off and 85% right in sign). RPBE met it. Trends between faces are barely tested. No measured case had a halogen, a precursor or a large ligand, or was on Mo or a silicide.", "In all 26 whole reactions that were checked against tabulated enthalpies (of metal halides, carbonyls and RuO₄), all four methods put the way from the gaseous precursor to the film too far uphill, by a mean 1.6 to 1.9 eV a molecule (47% to 57% of the mean size). Their spread doesn't show this error, and how it's shared among the steps is unknown.", "A random 162 steps were searched again on PET-MAD alone, about three times as hard and from another seed. In rev-vdW-DF2 its top was over 0.1 eV lower (about 14% of a typical barrier) in 24, and that much higher in 11. Only 10 of the lower ones were converged saddles that lead to the products, and those were at most 0.5 eV lower.", "As a test of the program alone, VASP made r²SCAN+rVV10 single points on the same structures for 1099 steps of smaller fragments without spin. Its barriers differed from our DFT code's by a mean 0.004 eV (0.6% of their mean size), and by at most 0.03."], "outcome": "The top is a saddle that was converged on DFT's forces, with a negative curvature along its mode. DFT relaxations from its two sides gave the structures before and after it. Those could stop at 0.05 eV/Å, so either may be a shelf and no true minimum.", "top_above_the_reactants_eV": {"rev-vdW-DF2": 1.43, "r²SCAN+rVV10": 1.46, "optB88-vdW": 1.47, "RPBE": 1.35, "range": "0.12 eV, 8% of their mean size (0.04 eV without RPBE)"}, "reaction_energy_eV": {"rev-vdW-DF2": 1.1, "r²SCAN+rVV10": 1.1, "optB88-vdW": 1.12, "RPBE": 0.85, "range": "0.27 eV, 26% of their mean size (0.02 eV without RPBE)", "signs": "agree"}, "rates": {"about": "By transition-state theory, at kT/h over the highest in free energy of the top and the two sides, with no tunnelling, diffusion or count of equivalent paths. Where two fragments meet, a constant is per site, and is to be multiplied by both coverages. The adsorbate's atoms vibrate harmonically on a rigid slab, with imaginary modes and those under 50 cm⁻¹ raised to that, which understates the entropy of what is loosely bound.", "°C": [200, 300, 400], "forward": {"rev-vdW-DF2_zero_point_change_to_the_top_eV": -0.06, "rev-vdW-DF2_prefactor_over_the_top_at_300_°C_per_s": "1.4e+13", "log10_rate_constant_per_s": {"rev-vdW-DF2": [-1.6, 1.1, 2.9], "r²SCAN+rVV10": [-1.9, 0.8, 2.7], "optB88-vdW": [-2.0, 0.7, 2.6], "RPBE": [-0.7, 1.8, 3.5], "range": [1.3, 1.1, 0.9], "range_without_RPBE": [0.4, 0.4, 0.3]}}, "backward": {"rev-vdW-DF2_zero_point_change_to_the_top_eV": -0.06, "rev-vdW-DF2_prefactor_over_the_top_at_300_°C_per_s": "6.0e+11", "log10_rate_constant_per_s": {"rev-vdW-DF2": [8.9, 9.4, 9.8], "r²SCAN+rVV10": [8.6, 9.1, 9.5], "optB88-vdW": [8.8, 9.3, 9.7], "RPBE": [7.2, 8.0, 8.5], "range": [1.7, 1.4, 1.3], "range_without_RPBE": [0.3, 0.3, 0.3]}}}, "in_rev-vdW-DF2": {"apart": {"TiCl4*": "Ti to 2 Si and 3 Ti; Cl to 1 Ti (×3)", "H*": "H to 1 Si and 2 Ti", "TiCl3*": "Ti to 2 Si and 3 Ti; Cl to 1 Ti (×3)", "HCl*": "Cl to 1 Ti"}, "along_the_path": {"before": {"eV_against_the_top_on_the_structures_mesh": -1.15, "parting_Ti1–Cl5_Å": 2.43, "forming_Cl5–H6_Å": 2.38, "bonded": "Ti to 2 Si and 3 Ti; Cl to 1 Ti (×4); H to 1 Si and 2 Ti"}, "top": {"eV_against_the_top_on_the_structures_mesh": 0.0, "parting_Ti1–Cl5_Å": 3.39, "forming_Cl5–H6_Å": 1.42, "bonded": "Ti to 2 Si and 3 Ti; Cl to 1 Ti (×3)"}, "after": {"eV_against_the_top_on_the_structures_mesh": -0.38, "parting_Ti1–Cl5_Å": 5.65, "forming_Cl5–H6_Å": 1.3, "bonded": "Ti to 2 Si and 3 Ti; Cl to 1 Ti (×4)"}}, "at_the_top": {"bonds_to_the_slab_Å": {"Ti1–Si(s)": [2.48, 2.68], "Ti1–Ti(s)": [3.15, 3.21, 3.22], "Cl2–Ti(s)": [2.51], "Cl3–Ti(s)": [2.71], "Cl4–Ti(s)": [2.43]}, "own_bonds_Å": {"Ti1–Cl2": 2.36, "Ti1–Cl3": 2.35, "Ti1–Cl4": 2.37, "Cl5–H6": 1.42}, "bader_charge_e": -0.67, "bader_charges_e": {"Ti1": 1.49, "Cl2": -0.65, "Cl3": -0.64, "Cl4": -0.63, "Cl5": -0.43, "H6": 0.19}, "work_function_eV": {"clean": 4.59, "with_it": 4.84}, "d_band_centre_of_the_bonded_atoms_when_clean_eV": 1.03, "largest_move_of_a_slab_atom_Å": 0.23, "wavenumbers_cm-1": "92i 35 70 85 97 109 128 137 164 176 202 220 295 299 344 385 558 1297", "structure_Å": "Ti1 0.00 0.00 1.57; Cl2 1.62 -1.58 2.25; Cl3 -2.29 -0.27 1.99; Cl4 -0.30 2.28 2.16; Cl5 2.93 1.56 2.28; H6 2.43 2.53 1.37; Si(s) 0.29 0.16 -0.88; Ti(s) -2.28 0.13 -0.69; Ti(s) -0.28 2.55 -0.26; Ti(s) 1.97 -1.82 -0.23; Si(s) -0.65 -1.95 -0.14"}}, "run_times": ["a search for a fragment's poses with the learned potential PET-MAD (69 atoms): 496 s on 16 vCPUs (AMD EPYC).", "a search for a step's saddles with the learned potential PET-MAD (70 atoms): 2,356 s on 16 vCPUs (Intel Xeon).", "rev-vdW-DF2 search for a saddle and its ends in our DFT code, with the learned potential PET-MAD choosing the steps, 2 runs (70 atoms): 1,113 to 1,161 s each on 16 vCPUs (AMD EPYC, Intel Xeon).", "rev-vdW-DF2 relaxation of a slab in our DFT code (64 atoms): 52 s on 16 vCPUs (Intel Xeon).", "rev-vdW-DF2 single point on a slab in our DFT code, with a search for lower electronic states, 3 runs (64 to 70 atoms): 60 to 510 s each on 16 vCPUs (AMD EPYC, Intel Xeon).", "r²SCAN+rVV10 single point on a slab in our DFT code, with a search for lower electronic states, 2 runs (64 to 70 atoms): 129 to 346 s each on 16 vCPUs (AMD EPYC, Intel Xeon).", "optB88-vdW single point on a slab in our DFT code, with a search for lower electronic states, 2 runs (64 to 70 atoms): 72 to 113 s each on 16 vCPUs (Intel Xeon).", "RPBE single point on a slab in our DFT code, with a search for lower electronic states, 2 runs (64 to 70 atoms): 32 to 42 s each on 16 vCPUs (AMD EPYC, Intel Xeon).", "searches for saddles and their ends with a learned potential, and not DFT (70 atoms): 22 s on one shared H100.", "rev-vdW-DF2 force constants of an adsorbate by finite differences in our DFT code (70 atoms): 327 s on 16 vCPUs (AMD EPYC)."]}